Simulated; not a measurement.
{"formula": "Ba5SrIn3", "space_group": "P6_3/mcm", "property": "optical response and colour of a metal", "method": {"name": "r²SCAN", "program": "dft", "known_error": "In our tests on 21 metals, its reflectance near 633 nm missed the measured one by 4 percentage points in the median, but by 19 to 28 in copper, TiN and AuAl₂, and in an earlier test by 38 in VN."}, "notes": ["The spectrum is that of independent particles, without local fields or spin–orbit coupling. The free electrons' damping isn't calculated, but taken as 0.1 eV. The transitions between bands are smeared by 0.1 eV, and their lifetimes, which would smooth peaks and dips, are left out.", "A reflectance is a flat surface's at normal incidence, and the colour is that of its mirror reflection in daylight. They and ε are means over polarisations. The film is free-standing and has that mean ε, and the sunlight is AM1.5G. The sphere is far smaller than the wavelength, and a value for a range is a mean over photon energy. The dip is the lowest clear local minimum from 390 to 750 nm, and its place is only rough.", "The lowest plasmon is taken as the first energy at which ε₁ rises through zero with an ε₂ under 2, or under 5 if that zero is sharp. The strongest peak of energy loss can lie far higher. Over 8 eV ε₁ often grazes zero, so the plasmon can be many eV wide, and another zero could have counted. Its energy hasn't been tested against measurement."], "values": {"unscreened_plasma_energy_of_free_electrons_eV": 2.3, "least_unscreened_plasma_energy_over_polarisations_eV": 2.04, "polarisation_of_plasmon_and_onset": "along c", "lowest_plasmon_eV": 8.42, "interband_onset_eV": null, "reflectance_percent": {"450 nm": 42, "550 nm": 45, "633 nm": 52, "650 nm": 52}, "permittivity_at_633_nm": {"ε1": -3.2, "ε2": 12}, "dip_in_reflectance": {"wavelength_nm": 510, "reflectance_percent": 41}, "interband_ε2": {"0.5 eV": 32, "0.75 eV": 20, "1 eV": 15, "1.25 eV": 21, "1.5 eV": 20, "2 eV": 11, "3 eV": 8.2, "5 eV": 3.5}, "plasmonic_quality_−ε1/ε2_at_633_nm": 0.27, "colour_CIELAB": {"L*": 73, "a*": 6, "b*": 4, "C*": 7}, "sunlight_absorbed_by_an_opaque_piece_percent": 50, "daylight_through_a_10_nm_film_percent": 42, "width_of_hyperbolic_range_eV": 0.0, "absorption_of_a_small_sphere_in_water_um2_per_um3": {"400 to 700 nm": 25, "700 to 1350 nm": 7.2}, "mean_interband_ε2_from_800_to_2500_nm": 20}, "structure": {"cell": {"a": 10.371, "c": 8.199}, "sites": [["Ba", "4d", "1/3", "2/3", 0], ["Ba", "6g", 0.3317, 0, 0.25], ["Sr", "2b", 0, 0, 0], ["In", "6g", 0.6697, 0, 0.25]], "relaxed_in": "r²SCAN", "starting_structure": "a calculated one from the Alexandria database"}, "ground_state": {"method": "r²SCAN", "program": "dft", "energy_above_hull_meV_per_atom": 39, "magnetic_order": "none"}, "notes_on_the_results": {"notes": ["The free electrons' plasma energy is 2.30 eV (2.0 across c and 2.8 along c). The plasmon is given for light polarised along c, where the crystal conducts best. That polarisation's ε₁ first rises through zero at 0.85 eV, but with an ε₂ of 16 that is too damped to count as a plasmon. The lowest zero that is sharp, or has little loss, is the plasmon at 8.42 eV.", "Up to 8 eV, the mean ε₂ of the transitions between bands has a local peak of 22 at 1.4 eV. For light polarised along c, the ε₂ of the transitions between bands is already over 1 at 0.3 eV, the lowest energy that is looked at, so no onset is given. A clear window, in which it stays under 1 just above the plasmon, is looked for only where the plasmon lies under 5 eV.", "At 633 nm, by axis, ε is −5.2 + 12i across c and 0.63 + 12i along c. Depending on the polarisation, it reflects 56% across c and 44% along c, a contrast of 12 points.", "The absorption of a small sphere of it in water has no strong, clear peak between 0.5 and 5 eV, but rises to 135 μm² per μm³ by 5 eV. The sphere's plasmon needs ε₁ near −3.5 and a small ε₂.", "From 2.23 eV to 3.39 eV, ε₁ is negative for one polarisation and positive for another, and that is the widest of several such stretches. But to count as hyperbolic it has to be larger in size than ε₂ in both, and no such range is 0.05 eV wide. Within that stretch it comes nearest at 3.16 eV, where ε is −2.4 + 7.6i across c and 3.3 + 8.9i along c."]}, "run_times": {"this_property": ["r²SCAN single point with independent-particle optics (18 atoms, 150 k-points, 360 bands, k·p interpolation between the k-points): 3.6 min on 16 vCPUs (Intel Xeon)."]}}